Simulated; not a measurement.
{"what": "One Cl atom of 25 eV hits bare Si(100), with buckled dimers (p(2×2)), after adding 13.5 F per nm², along the normal, as an ion from a plasma would", "aimed_at": "point 1 of an evenly scattered sequence", "series": "Other records change one of the energy, the projectile, the angle, the aim and the surface.", "method": "Born–Oppenheimer dynamics on r²SCAN forces from plane-wave PAW DFT in VASP, at a cutoff of 400 eV, with the PAW files Si_GW, H_GW, F_GW_new and Cl_h, the Γ point, Gaussian smearing of 0.08 eV and no dipole correction. Our script moved the atoms by velocity Verlet, with a varying time step. The slab was relaxed in r²SCAN, to forces of 0.04 eV/Å, and starts at rest, with no thermal or zero-point motion. The Cl arrives as a neutral atom with 25 eV far from the surface, and stands for an ion that has been neutralised on its way in. It starts spin-polarised, and the total spin is free to change. The atoms at the slab's back are on weak springs, with friction and a mass of at least 16 daltons, so that they take up the shock as a deep solid would. Atoms over 6.1 Å to the side of the first contact have a weaker friction, which takes up what would have spread sideways, unless the projectile has touched them or they're off their sites. Spin-polarised states are tried as atoms come loose. They're also tried every 70 steps while a bond is broken. From 65 fs on, up to 32 more trials come every four steps while a recoil of B, C, N, O, S, Se, Mo or W that has been torn from its bonds has no moment, or has come back with a high spin (when a lower one is tried), and up to 20 of them every ten steps while a bond is broken and there's no spin. A torn recoil counts as loose. If a trial's state is lower, and the atom or group that gains the moment is loose, that gets the difference back as motion, having been pulled back by too high a state. Otherwise the difference is lost. Whatever comes clear of the slab is taken out of the cell, and its energy is corrected for the rest of its way by calculating it and the slab apart. The run ends 60 fs after the last atom had 1 eV or was on its way out, or at a limit of time or steps. It goes on for up to 510 fs after the hardest collision while a halogen, or a projectile heavier than He, is driven in and most of the energy is potential, since it may then rebound. If a bond has changed, an atom other than H is over 2 Å from its place, or the slab has gained or lost an atom, it's then relaxed with its back held, which is a sudden quench.", "surface": "The slab was cut from the bulk crystal, with 7 atomic layers and an H-capped back. The lowest 2 layers and their H are held. The p(2×2) buckling stands in for the real face's closely related c(4×2). The modified layer is the lowest of 15,369 structures that a search on learned potentials tried, of which r²SCAN+rVV10 in our DFT code relaxed and ranked the best. It needn't be the form that a plasma leaves. For this impact it was repeated sideways, to 2 times the area. The cell is Si₁₁₂F₃₂H₃₂, over 236 Å², and 10.9 Å thick. Here only 64 atoms count as its back, and the rest are free. Before the impact, as judged by distance, 32 of the cell's 32 F atoms are already bonded to the host (as 4 SiF, 8 SiF₂ and 4 SiF₃).", "known_errors": "This is one trajectory, and no yield or mean. The first collision changes smoothly with the aim and the energy, but what leaves and what damage stays can change wholly with a shift of a few tenths of an Å, as a real surface's vibrations would bring. The surface is undamaged, where one under a plasma is soon disordered. The electrons stay in their ground state, so an ion's neutralisation energy and any heating of the electrons are left out. Along the part of its path that lies no more than 1 Å outside the slab, Lindhard and Scharff's formula puts the projectile's loss to them at 1.1 eV (4% of its energy), which is only a rough guide for so slow an atom. The usual cells' sizes and frictions were tested with the learned potential NEP89 and a ZBL repulsion, on 780 impacts of Ar at 25 to 75 eV on 13 surfaces, against cells of about 800 to 1,500 atoms, which for the amorphous ones were wider but no deeper. The projectile's fate was the same in 97%, and the energy that it kept differed by a mean 0.4% of the impact's. Where either cell lost an atom off its top, both lost as many in about 70%. The counts of broken bonds differed by 28% of their mean. This sort of impact hasn't been checked against measurements.", "depths": "Depths count down from the host's top, which is the highest atom of its own elements in the slab at rest, outside any loose molecule, and are negative above that. Bonds are judged by distance.", "first_atoms_near_the_line_of_flight_in_r²SCAN": [{"atom": "F", "depth_Å": -0.98, "off_the_line_by_Å": 0.72, "bonded_to": "1 Si", "its_shortest_bond_Å": 1.6, "Bader_charge_e": -0.84}, {"atom": "Si", "depth_Å": 0.19, "off_the_line_by_Å": 1.81, "bonded_to": "3 Si and 1 F", "its_shortest_bond_Å": 1.6, "Bader_charge_e": 0.87}, {"atom": "F", "depth_Å": 0.81, "off_the_line_by_Å": 1.44, "bonded_to": "1 Si", "its_shortest_bond_Å": 1.62, "Bader_charge_e": -0.86}, {"atom": "Si", "depth_Å": 2.35, "off_the_line_by_Å": 1.8, "bonded_to": "4 Si", "its_shortest_bond_Å": 2.33}], "outcome_in_r²SCAN": "The Cl stays, and once relaxed lies 0.5 Å above the host's top, bonded to 1 Si (2.06 Å). Nothing leaves within 491 fs. Once relaxed, atoms of the slab that have moved by over 1 Å: 5 F (the deepest began 0.8 Å beneath the host's top). The furthest move is 4.23 Å. Bonds between its remaining atoms that are broken: 2 Si–F and 1 Si–Si. New ones: 2 Si–F and 1 Si–Si (1.63 to 2.43 Å).", "the_trajectory_in_r²SCAN": {"fs": 491, "steps": 229, "the_projectile's_greatest_depth_Å": -0.25, "its_closest_approaches_Å": {"F": 1.34, "Si": 1.99}, "greatest_kinetic_energy_of_one_of_the_slab's_atoms_eV": {"Si": {"in_the_trajectory": 7.59, "from_a_head-on_collision_of_two_free_atoms": 24.66}, "F": {"in_the_trajectory": 4.37, "from_a_head-on_collision_of_two_free_atoms": 22.72}}, "where_the_energy_is_at_the_end_eV": {"the_motion_of_all_that_left": 0.0, "the_motion_of_all_that_stayed": 9.04, "potential_energy": 8.0, "taken_up_by_friction": 8.42, "lost_by_the_total's_error": -0.46}, "some_steps": {"columns": ["fs", "the projectile's depth, Å", "its kinetic energy, eV", "its nearest atom, Å", "the slab's kinetic energy, eV", "the potential energy, eV"], "rows": [[0.8, -4.14, 25.11, "F 3.24", 0.0, -0.11], [6.2, -3.51, 25.07, "F 2.63", 0.0, -0.07], [11.6, -2.88, 24.47, "F 2.04", 0.01, 0.56], [17.0, -2.27, 19.97, "F 1.53", 0.4, 4.7], [22.2, -1.79, 12.7, "F 1.34", 3.17, 9.32], [24.1, -1.64, 10.77, "F 1.37", 5.07, 9.33], [33.5, -1.14, 8.86, "F 1.90", 10.31, 5.89], [43.6, -0.81, 5.83, "F 1.89", 9.37, 9.89], [126.4, -0.29, 0.23, "Si 2.31", 8.48, 16.09], [246.5, -0.81, 0.91, "Si 2.09", 8.79, 12.83], [322.2, -0.68, 1.18, "Si 2.07", 10.24, 9.59], [478.8, -0.62, 0.67, "Si 2.14", 7.77, 8.93]]}}, "the_hardest_collision": {"about": "The step with the greatest force on the projectile, before anything had left. Its potential energy counts from the slab at rest and the projectile far away, and is a single point in each method on r²SCAN's structures. ", "fs": 22.2, "depth_Å": -1.79, "nearest_atom": "F", "distance_Å": 1.34, "r²SCAN_force_eV_per_Å": 26.4, "the_projectile's_kinetic_energy_eV": 12.7, "potential_energy_eV": {"r²SCAN": 9.31, "r²SCAN+rVV10": 9.17, "PBEsol": 8.6, "RPBE": 9.66}, "the_methods'_spread": "1.06 eV, which is 4% of the impact's energy"}, "afterwards": {"about": "The slab was relaxed in r²SCAN to forces of 0.07 eV/Å, which can leave a few tenths of an eV of strain. The lasting energy is that of this slab over the untouched slab's and the free projectile's. The other methods' are single points on r²SCAN's structures. One k-point couples the damage to its periodic images, so each method's value includes +0.19 eV, by which a shifted 2×2 mesh changes r²SCAN's on the same structures.", "lasting_energy_eV (negative is downhill)": {"r²SCAN": 0.13, "r²SCAN+rVV10": -0.08, "PBEsol": -0.32, "RPBE": 0.73}, "methods_on_its_sign": "they disagree", "starting_places_with_no_like_atom_within_1_Å": "5 F", "net_moment_before_and_after_μB": [0.0, 1.0], "the_projectile's_place": "0.34 -1.03 0.53", "the_furthest_moves_of_over_1_Å": ["F from -0.44 -1.37 -0.81 to -3.42 1.64 -0.82", "F from -2.40 0.46 -0.53 to -4.46 -2.72 0.78", "F from -4.62 -0.41 0.35 to -2.02 -2.49 0.38", "F from 0.38 0.60 0.98 to -1.49 0.01 -1.63", "F from -2.54 -1.67 0.95 to -3.45 -0.41 0.79"]}, "starting_structure": {"about": "36 atoms at and beneath the first contact, relaxed in r²SCAN. All places are in Cartesian Å, with x and y from the aim, and z from the host's top. The line of flight crosses x = y = 0 at z = 2.95.", "cell": [[10.872, 10.872, 0.0], [-10.872, 10.872, 0.0], [0.0, 0.0, 24.9]], "r²SCAN_gap_on_these_k-points_eV": 1.62, "atoms": ["F 0.38 0.60 0.98", "F -2.54 -1.67 0.95", "F 3.35 3.50 0.78", "F 3.62 0.01 0.70", "F 1.20 4.84 0.59", "F 1.09 -2.90 0.53", "F -4.49 2.67 0.50", "F -1.41 4.64 0.39", "F 4.21 -2.55 0.37", "F -4.62 -0.41 0.35", "Si 1.97 3.58 0.00", "Si 1.03 1.49 -0.19", "Si -3.22 -0.88 -0.23", "F -2.96 -4.29 -0.22", "F -2.40 0.46 -0.53", "F 3.19 -4.66 -0.55", "Si 3.11 0.36 -0.78", "F -0.44 -1.37 -0.81", "Si -1.97 -5.40 -0.85", "Si 0.69 -2.52 -0.96", "Si -4.84 2.99 -1.02", "Si 4.85 1.30 -2.12", "Si -0.44 -4.18 -2.14", "Si 2.34 -1.38 -2.16", "Si -3.13 4.01 -2.23", "Si -3.62 -1.88 -2.29", "Si 0.19 1.79 -2.35", "Si 1.89 3.54 -2.37", "Si -4.59 -0.07 -3.47", "Si -1.69 2.68 -3.48", "Si -1.81 -2.81 -3.51", "Si 3.74 -2.72 -3.51", "Si 1.02 -0.02 -3.59", "Si 3.64 2.65 -3.61", "Si -0.45 -1.38 -4.83", "Si 2.35 1.28 -5.00"]}, "run_times": ["r²SCAN relaxation in VASP (176 atoms): 3,871 s on 32 vCPUs (AMD EPYC).", "single points of a free atom or molecule in VASP, in several spin states (r²SCAN) (1 atoms): 28 s on 16 vCPUs (AMD EPYC).", "a leg of a r²SCAN trajectory in VASP, 10 runs (177 atoms): 3,028 to 8,736 s each on 32 vCPUs (AMD EPYC, Intel Xeon).", "single points in VASP (r²SCAN, r²SCAN+rVV10, PBEsol, RPBE), 3 runs (176 to 177 atoms): 600 to 1,013 s each on 32 vCPUs (AMD EPYC, Intel Xeon).", "single points of a free atom or molecule in VASP, in several spin states (r²SCAN, r²SCAN+rVV10, PBEsol, RPBE) (1 atoms): 68 s on 16 vCPUs (AMD EPYC).", "r²SCAN relaxation in VASP, after an impact (177 atoms): 9,342 s on 32 vCPUs (AMD EPYC).", "single point in VASP (r²SCAN), 2 runs (176 to 177 atoms): 701 to 1,354 s each on 32 vCPUs (AMD EPYC).", "r²SCAN single point in VASP, with Bader's charges by critic2 (176 atoms): 1,008 s on 32 vCPUs (AMD EPYC)."]}